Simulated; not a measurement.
{"formula": "K3AlF6", "space_group": "I4/m", "property": "band gap", "method": {"name": "HSE06, without phonons or spin–orbit coupling, but for the values that name the coupling", "program": "dft"}, "structure": {"cell": {"a": 13.263, "c": 8.573}, "sites": [["K", "2a", 0, 0, 0], ["K", "4d", 0, 0.5, 0.25], ["K", "8h", 0.2373, 0.4108, 0], ["K", "16i", 0.1044, 0.2172, 0.228], ["Al", "2b", 0, 0, 0.5], ["Al", "8h", 0.0925, 0.696, 0], ["F", "4e", 0, 0, 0.2908], ["F", "8h", 0.0364, 0.3529, 0], ["F", "8h", 0.0405, 0.8208, 0], ["F", "8h", 0.1416, 0.571, 0], ["F", "8h", 0.2195, 0.7495, 0], ["F", "8h", 0.3763, 0.5619, 0], ["F", "16i", 0.0938, 0.6976, 0.2125]], "relaxed_in": "r²SCAN", "starting_structure": "a calculated one from the Materials Project"}, "values": {"band_gap_eV": 8.92, "gap_type": "direct", "valence_top_at": "Γ", "conduction_bottom_at": "Γ", "least_direct_gap_eV": 8.92, "band_gap_with_spin_orbit_eV": 8.91}, "ground_state": {"method": "r²SCAN", "program": "dft", "energy_above_hull_meV_per_atom": 0, "band_gap_eV": 7.6, "magnetic_order": "none"}, "notes_on_the_results": {"notes": ["The gap with spin–orbit coupling is HSE06's, less the 0.01 eV that the coupling takes from the gap in r²SCAN on this structure."], "on_the_method": {"known_error": "In our tests on 19 halides to which it gave over 6 eV, HSE06 was 2 eV narrower than the measured gap on average."}}, "run_times": {"this_property": ["HSE06 single point with band energies (50 atoms, 3×3×3 k-mesh, bands at 4 k-points): 1.8 min on 32 vCPUs (Intel Xeon).", "r²SCAN+SOC single point with band energies (50 atoms, 3×3×3 k-mesh, with a search for the band edges over many further k-points): 25 s on 16 vCPUs (AMD EPYC).", "Together these used 64 vCPU-minutes.", "Of these, the runs added for a study of the band edges with spin–orbit coupling (methods run: r²SCAN+SOC) used 6.7 vCPU-minutes.", "A calculation may also rest on runs that weren't added for it."]}}